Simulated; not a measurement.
{"formula": "MgCrTi(PO4)3", "space_group": "R3c", "property": "Bader charges", "method": {"name": "r²SCAN+U (U = 1 eV on Cr and 1.4 eV on Ti), with Bader's analysis of the density", "program": "our DFT code", "known_error": "In our tests on over 100 crystals, our DFT code's and VASP's mean charges of an element differed by 0.01 e in the median, and by about 0.3 e at most, in perchlorates, where our DFT code's match a calculation with all the electrons."}, "notes": ["Sites are numbered by element in the order of the structure's list, and are given only where an element's atoms differ by 0.05 e or more.", "A Bader charge is not an oxidation state: in a salt it's usually smaller, and in an alloy it also counts how the atoms share the space.", "Our own script averages the atoms' charges, and gives any maximum of the density on a bond between two like atoms of a non-metal or metalloid to those atoms.", "The remaining notes are on the crystal's structure and ground state.", "In our tests on oxides, the gap in r²SCAN with a U missed measured ones by 0.5 eV on average, and was about as often too wide as too narrow.", "r²SCAN+U can choose the wrong magnetic order, or give one to a crystal that really has none."], "caution": "The crystal's structure or ground state is in some doubt; see the notes after the results.", "structure": {"cell": {"a": 8.514, "c": 20.47}, "sites": [["Mg", "6a", 0, 0, 0.0003], ["Cr", "6a", 0, 0, 0.1398], ["Ti", "6a", 0, 0, 0.3549], ["P", "18b", 0.0002, 0.294, 0.2477], ["O", "18b", 0.0056, 0.1928, 0.3095], ["O", "18b", 0.0202, 0.1832, 0.924], ["O", "18b", 0.142, 0.4681, 0.8538], ["O", "18b", 0.1667, 0.4849, 0.2411]], "relaxed_in": "r²SCAN+U (U = 1 eV on Cr and 1.4 eV on Ti)", "starting_structure": "a calculated one from the Materials Project"}, "values": {"mean_charges_e": {"Mg": 1.8, "Cr": 2.01, "Ti": 2.48, "P": 3.91, "O": -1.5}, "charges_of_unlike_sites_e": {"O1": -1.43, "O2": -1.53, "O3": -1.51, "O4": -1.53}, "mean_basin_volumes_Å3": {"Mg": 5.2, "Cr": 7.5, "Ti": 6.8, "P": 2.8, "O": 15.3}}, "ground_state": {"method": "r²SCAN+U", "program": "our DFT code", "energy_above_hull_meV_per_atom": 4, "magnetic_order": "ferromagnetic", "kind_of_order_is_decided_in_this_method": false}, "notes_on_the_results": {"notes": ["The remaining notes are on the crystal's structure and ground state.", "The magnetic order is undecided, since the lowest states are too close to rank with confidence."]}, "run_times": {"this_property": ["Our DFT code, r²SCAN+U single point with Bader charges (36 atoms, 128 k-points, spin-polarised): 76 s on 16 vCPUs (AMD EPYC)."]}}